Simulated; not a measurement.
{"formula": "Tb3Ga5O12", "space_group": "Ia-3d", "property": "band gap under pressure", "method": {"name": "r²SCAN, from cells of slightly less and more volume with the shape and atoms relaxed, at 0 K", "program": "our DFT code", "known_error": "In our tests of r²SCAN on nine mostly stiff crystals without moments, the gap's dE/d ln V was on average 1.0 eV from the measured one and its dE/dP 7 meV per GPa, though a soft crystal's error per GPa can be many times that; none of those tests used our PAW files with 4f in the core."}, "notes": ["With 4f held in the core, the band edges are those of the other electrons, and the real crystal may have a 4f level between them.", "The remaining notes are on the crystal's structure and ground state.", "Tb is calculated as trivalent, with its 4f electrons held in the core, so their moment and levels are left out. Its PAW file is pslibrary's, regenerated with an added f projector that was set by agreement with VASP.", "Tb's filled 4f level can really lie above the anions' bands, and narrow the gap greatly.", "The gap in r²SCAN is usually too narrow, unless a real 4f level lies inside it."], "values": {"gap_slope_with_pressure_meV_per_GPa": 36.4, "gap_slope_with_log_volume_eV": -6.52, "least_direct_gap_slope_with_log_volume_eV": -6.52, "hydrostatic_bulk_modulus_GPa": 179}, "structure": {"cell": {"a": 12.304}, "sites": [["Tb", "24c", 0.125, 0, 0.25], ["Ga", "16a", 0, 0, 0], ["Ga", "24d", 0.375, 0, 0.25], ["O", "96h", 0.028, 0.0551, 0.6497]], "relaxed_in": "r²SCAN", "starting_structure": "a calculated one from the Materials Project"}, "ground_state": {"method": "r²SCAN", "program": "our DFT code", "energy_above_hull_meV_per_atom": 0, "band_gap_eV": 4.17, "magnetic_order_without_4f_moments": "none"}, "notes_on_the_results": {"notes": ["With 2% less and more volume (steps of 0.02 in ln V), and the shape and atoms relaxed, the pressure changes by +3.75 and −3.41 GPa, which is a bulk modulus of 179 GPa.", "The r²SCAN gap changes by +131 meV when squeezed and by −130 meV when stretched, so dE/d ln V is −6.52 eV and dE/dP is 36.4 meV per GPa.", "The gap stays direct, so the least direct gap has nearly the same slope."]}, "run_times": {"this_property": ["Our DFT code, r²SCAN relaxation in a fixed cell, 3 runs (80 atoms, 4×4×4 k-mesh): from 37 s (4 steps) to 51 s (2 steps) on 16 vCPUs, summing to 2.3 min.", "Our DFT code, r²SCAN single point with band energies, 5 runs (80 atoms, 3×3×3 k-mesh, bands at 16 k-points): 26 to 43 s each on 16 vCPUs (Intel Xeon), summing to 3.0 min.", "Together these used 84 vCPU-minutes."]}}